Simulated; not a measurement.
{"formula": "AgBi3Te5", "space_group": "C2/m", "property": "band gap under pressure", "method": {"name": "r²SCAN+rVV10, from cells of slightly less and more volume with the shape and atoms relaxed, at 0 K", "program": "dft", "known_error": "In our tests of r²SCAN on nine mostly stiff crystals without moments, the gap's dE/d ln V was on average 1.0 eV from the measured one and its dE/dP 7 meV per GPa, though a soft crystal's error per GPa can be many times that."}, "notes": ["The remaining notes are on the crystal's structure and ground state.", "The ground state's band edges weren't searched for again with spin–orbit coupling, so its gap with that may be too wide. The ground state's two gaps alone don't show whether spin–orbit coupling has inverted the bands.", "r²SCAN+rVV10 puts Cu's and Ag's filled d levels too high, so such a compound's gap is typically 0.6 to 1.1 eV too narrow, and can close.", "With spin–orbit coupling a gap in r²SCAN+rVV10 is usually too narrow, unless the bands are inverted, so it needn't be nearer the real one than the gap without."], "caution": "Some of these results are doubtful; see the notes after them.", "structure": {"cell": {"a": 14.661, "b": 4.412, "c": 18.42, "beta": 94.15}, "sites": [["Ag", "2a", 0, 0, 0], ["Ag", "2d", 0, 0.5, 0.5], ["Bi", "4i", 0.0295, 0, 0.2862], ["Bi", "4i", 0.2424, 0, 0.6069], ["Bi", "4i", 0.2809, 0, 0.1058], ["Te", "4i", 0.0707, 0, 0.8623], ["Te", "4i", 0.1328, 0, 0.4476], ["Te", "4i", 0.3369, 0, 0.7592], ["Te", "4i", 0.357, 0, 0.9627], ["Te", "4i", 0.4084, 0, 0.3596]], "relaxed_in": "r²SCAN+rVV10", "starting_structure": "a guess, made by putting other elements into another crystal's structure, and relaxing or resizing it with learned potentials"}, "values": {"gap_slope_with_pressure_meV_per_GPa": -3.5, "gap_slope_with_log_volume_eV": 0.13, "least_direct_gap_slope_with_log_volume_eV": 0.19, "hydrostatic_bulk_modulus_GPa": 36.5}, "ground_state": {"method": "r²SCAN+rVV10", "program": "dft", "energy_above_hull_meV_per_atom": 25, "band_gap_eV": 0.4, "band_gap_with_spin_orbit_eV": 0.06, "magnetic_order": "none"}, "notes_on_the_results": {"notes": ["With 1% less and more volume (steps of 0.01 in ln V), and the shape and atoms relaxed, the pressure changes by +0.38 and −0.35 GPa, which is a bulk modulus of 36.5 GPa. Each 1% of volume changes a by 0.40%, b by 0.27% and c by 0.35%, and the angles too.", "The r²SCAN+rVV10 gap changes by −2 meV when squeezed and by +1 meV when stretched, so dE/d ln V is 0.13 eV and dE/dP is −3.5 meV per GPa.", "The least direct gap changes by −2 meV when squeezed and by +2 meV when stretched, so its dE/d ln V is 0.19 eV and its dE/dP is −5.1 meV per GPa.", "A slope of under 1 eV in the volume is within the method's error, so even its sign is unsure.", "Spin–orbit coupling more than halves the gap in r²SCAN+rVV10, so these values, which leave it out, may be far off."]}, "run_times": {"this_property": ["r²SCAN+rVV10 relaxation in a fixed cell, 9 runs (18 atoms, 80 k-points): from 16 s (1 step) to 98 s (6 steps) on 16 vCPUs, summing to 8.8 min.", "r²SCAN+rVV10 single point with band energies, 3 runs (18 atoms, 48 k-points, bands at 32 k-points): 14 to 27 s each on 16 vCPUs, summing to 60 s.", "Together these used 2.6 vCPU-hours."]}}